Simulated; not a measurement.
{"formula": "Sr2MnTiO6", "space_group": "P4/mmm", "property": "lattice thermal conductivity", "of": {"temperature_K": 600}, "method": {"name": "the phonons' Boltzmann equation with three-phonon, four-phonon and isotope scattering but none by spins, and wave-like tunnelling between branches, on forces from r²SCAN+U", "program": "The DFT code, phono3py 4.13 and FourPhonon 1.3, with our own scripts for the force constants", "known_error": "In our test of r²SCAN near 300 K on 7 crystals with such strongly damped phonons, it was typically a factor of 1.4 from the measured value, and mostly too low. None of those was a metal or a magnet, or held hydrogen."}, "notes": ["The crystal is taken as perfectly ordered, and any mixing of its elements on one kind of site, as in a solid solution, would usually lower the conductivity, and greatly if their masses differ widely.", "The conductivity is a mean over directions, for the perfect lattice as it is at 0 K, whether or not that survives to this temperature.", "The force constants were fitted to the forces in 44 randomly displaced supercells, with Born charges found by perturbation theory with PBEsol+U, on the crystal as relaxed in that, with a U of 3.9 eV on Mn.", "The forces are those of the antiferromagnetic state that was calculated, at 0 K. Heat that the spins carry is left out, and so is their scattering of phonons. That scattering would lower the lattice's part, above all where the spins are disordered. In our test at 300 K, MnF₂, MnO and MnTe, and NiO and Fe₂O₃ with a U, came out at 0.7 to 1.4 times their measured conductivities, but Cr₂O₃ at 3.4 times.", "The strongest bonds set the cubic forces' share, which says little of a loosely held atom.", "The carriers' medians are weighted by the heat that each mode carries, and that of the free path needn't be the product of the other two. These medians follow whichever modes still carry the heat, so more scattering can raise them.", "Branches are counted from the lowest at each wavevector.", "The phonons' mesh has 891 wavevectors, and a listed mode's share of the heat is that of all its equivalent wavevectors together. The modes nearest Γ also stand for the longer waves that the mesh misses, so their shares, and those of the lowest frequencies, depend on the mesh. The four-phonon rates are sampled at random, so the lifetime and share of a mode that is scattered mostly that way can be far off.", "Tunnelling between branches is in the conductivity, and is left out of the shares of the heat and of the medians.", "An element's sites are numbered in the order in which the structure lists them.", "The heat capacity and the diffusivity too are the vibrations' alone.", "Wavevectors q are in the reciprocal axes of the conventional cell.", "The remaining notes are on the crystal's structure and ground state.", "In our tests on oxides, the gap in r²SCAN with a U missed measured ones by 0.5 eV on average, and was about as often too wide as too narrow.", "r²SCAN+U can choose the wrong magnetic order, or give one to a crystal that really has none."], "caution": "Some of these results are doubtful; see the notes after them.", "values": {"conductivity_W_per_m_K": 4.1, "conductivity_by_axis_W_per_m_K": {"a": 3.8, "b": 3.8, "c": 4.7}, "isotopically_pure_conductivity_W_per_m_K": 4.1, "conductivity_in_100_nm_grains_W_per_m_K": 3.8, "conductivity_by_axis_within_one_100_nm_grain_W_per_m_K": {"a": 3.5, "b": 3.5, "c": 4.3}, "frequency_below_which_heat_is_carried_in_100_nm_grains_cm-1": {"50%": 179, "90%": 388}, "percent_of_heat_by_the_lowest_three_branches_in_100_nm_grains": 37, "lattice_thermal_diffusivity_mm2_per_s": 1.2, "isochoric_heat_capacity_MJ_per_m3_K": 3.39, "heat_carriers": {"median_free_path_nm": 1.7, "median_speed_km_per_s": 4.1, "median_lifetime_ps": 0.41, "percent_of_heat_capacity_that_carries_half_the_heat": 5.9}, "frequency_below_which_heat_is_carried_cm-1": {"50%": 161, "90%": 385}, "percent_of_heat_by_frequency_cm-1": {"0 to 50": 11, "50 to 100": 26, "100 to 150": 11, "150 to 200": 9, "200 to 250": 9, "250 to 300": 8, "300 to 350": 9, "350 to 400": 10, "400 to 450": 4, "over 450": 3}, "percent_of_heat_by_branch": {"1": 12, "2": 14, "3": 16, "4": 2, "5": 1, "6": 2, "7 to 30": 53}, "modes_that_carry_the_most_heat": [{"branch": 3, "at": "q = (1/9, 0, 1/11)", "equivalent_wavevectors": 8, "frequency_cm-1": 80, "speed_km_per_s": 7.0, "lifetime_ps": 4.7, "percent_of_heat": 4.0}, {"branch": 3, "at": "q = (1/9, 0, 0)", "equivalent_wavevectors": 4, "frequency_cm-1": 54, "speed_km_per_s": 7.6, "lifetime_ps": 7.0, "percent_of_heat": 3.7}, {"branch": 2, "at": "q = (1/9, 0, 0)", "equivalent_wavevectors": 4, "frequency_cm-1": 33, "speed_km_per_s": 4.7, "lifetime_ps": 12, "percent_of_heat": 2.3}, {"branch": 3, "at": "q = (1/9, 1/9, 1/11)", "equivalent_wavevectors": 8, "frequency_cm-1": 93, "speed_km_per_s": 6.3, "lifetime_ps": 3.2, "percent_of_heat": 1.9}, {"branch": 3, "at": "q = (1/9, 1/9, 0)", "equivalent_wavevectors": 4, "frequency_cm-1": 74, "speed_km_per_s": 7.1, "lifetime_ps": 4.5, "percent_of_heat": 1.8}, {"branch": 3, "at": "q = (0, 0, 1/11)", "equivalent_wavevectors": 2, "frequency_cm-1": 60, "speed_km_per_s": 7.3, "lifetime_ps": 5.4, "percent_of_heat": 1.6}, {"branch": 2, "at": "q = (1/9, 0, 1/11)", "equivalent_wavevectors": 8, "frequency_cm-1": 48, "speed_km_per_s": 4.2, "lifetime_ps": 5.0, "percent_of_heat": 1.6}, {"branch": 1, "at": "q = (1/9, 0, 0)", "equivalent_wavevectors": 4, "frequency_cm-1": 31, "speed_km_per_s": 4.4, "lifetime_ps": 8.7, "percent_of_heat": 1.5}], "heat_capacity_weighted_anharmonic_linewidth_percent_of_frequency": 7.4, "cubic_forces_at_classical_thermal_displacements_percent_of_harmonic": 19, "four_phonon_percent_of_heat_carrying_phonons_scattering": 20, "tunnelling_percent_of_conductivity": 24}, "structure": {"cell": {"a": 5.441, "c": 3.863}, "sites": [["Sr", "2e", 0, 0.5, 0.5], ["Mn", "1a", 0, 0, 0], ["Ti", "1c", 0.5, 0.5, 0], ["O", "1b", 0, 0, 0.5], ["O", "1d", 0.5, 0.5, 0.5], ["O", "4j", 0.2461, 0.2461, 0]], "relaxed_in": "r²SCAN+U (U = 1.7 eV on Mn and 1.4 eV on Ti)", "starting_structure": "a calculated one from the Materials Project"}, "ground_state": {"method": "r²SCAN+U", "program": "dft", "energy_above_hull_meV_per_atom": 10, "magnetic_order": "antiferromagnetic"}, "notes_on_the_results": {"notes": ["The conductivity would be 23% higher without four-phonon scattering, and 2% lower in the relaxation-time approximation.", "Our own correction for the longest sound waves, which phono3py's mesh samples poorly, gives 7% of the conductivity.", "The grains' walls are taken to scatter every phonon. The conductivity in grains includes 0.99 W/(m K) of tunnelling, which was calculated again with the walls' scattering added to the modes' widths. The values by axis within one grain include tunnelling.", "Tunnelling isn't calculated again for the mean values without four-phonon scattering and with one isotope of each element, but is held at 0.99 W/(m K).", "By the fitted force constants, the lowest optical mode at Γ is 104 cm⁻¹, moving the atoms mostly perpendicular to c, with 100% of its kinetic energy on O (100% on O3); and the lowest mode of the waves that double the cell, at Z, is 33 cm⁻¹, with 100% of its kinetic energy on O (46% on O3 and 34% on O1). Under 40 cm⁻¹ the fit can be off by tens of cm⁻¹, and can hide a weak instability. A mode can be low because its atoms are heavy, so these shares needn't show which atom is held most loosely.", "At 600 K its phonons are strongly damped. Heat then also shifts their frequencies, which is left out, and can change the value by a third or more.", "A separate calculation of its harmonic spectrum, by frozen waves, found no imaginary mode at its own wavevectors.", "The remaining notes are on the crystal's structure and ground state.", "The crystal lies 10 meV per atom above another structure of this formula, one from the Materials Project in space group Fm-3m."]}, "run_times": {"this_property": ["Drawing of randomly displaced supercells: 2 s on 4 vCPUs (Intel Xeon).", "r²SCAN+U single point, 48 runs (spin-polarised): from 14 s (60 atoms, 12 k-points) to 2.5 min (100 atoms, 16 k-points) on 16 vCPUs, summing to 53 min.", "PBEsol+U single point, 3 runs (20 atoms, spin-polarised): from 18 s (45 k-points) to 36 s (192 k-points) on 4 vCPUs (Intel Xeon), summing to 83 s.", "PBEsol+U relaxation (20 atoms, 5×5×5 k-mesh, spin-polarised, 5 steps): 7 s on 16 vCPUs (AMD EPYC).", "PBEsol+U single point with band energies, 2 runs (20 atoms, 192 k-points, spin-polarised): 18 s (bands at 59 k-points) and 19 s (bands at 28 k-points) on 16 vCPUs (Intel Xeon).", "PBEsol+U single point with band energies (20 atoms, 192 k-points, bands at 11 k-points, spin-polarised): 43 s on 4 vCPUs (Intel Xeon).", "PBEsol+U DFPT permittivity and Born charges with their ground state (20 atoms, 5×5×5 k-mesh, 8×8×8 k-mesh for the field's response in a reduced basis, spin-polarised): 4.8 min on 16 vCPUs (Intel Xeon).", "phono3py and FourPhonon, phonon Boltzmann transport with three-phonon scattering and randomly sampled four-phonon processes, after a fit of force constants to given forces (10 atoms, 891 three-phonon q-points): 2.7 min on 16 vCPUs (AMD EPYC).", "Together these used 16 vCPU-hours."]}}